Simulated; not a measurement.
{"formula": "La5AuZn4", "space_group": "P4/mmm", "property": "plasma frequency and Fermi velocity", "method": {"name": "r²SCAN", "program": "The DFT code and BoltzTraP2 26.3.1", "known_error": "In our tests on 28 metals, its plasma frequencies missed the measured ones by 13% in the median and were mostly too high, most of all in the magnets Fe and FeSn, at 1.7 and 2.6 times the measured."}, "notes": ["BoltzTraP2 interpolated the bands from 513 irreducible k-points. The sums over the Fermi surface are at 300 K, without spin–orbit coupling. The plasma frequency is Drude's, unscreened. All electrons are taken to have one mean free path λ, which isn't calculated. Correlations that make electrons heavier are left out.", "These are the figures of the magnetic order that is given, and can change much with that order."], "caution": "The crystal's structure or ground state is in some doubt; see the notes after the results.", "structure": {"cell": {"a": 3.769, "c": 18.661}, "sites": [["La", "1a", 0, 0, 0], ["La", "2g", 0, 0, 0.2004], ["La", "2g", 0, 0, 0.3996], ["Au", "1d", 0.5, 0.5, 0.5], ["Zn", "2h", 0.5, 0.5, 0.1005], ["Zn", "2h", 0.5, 0.5, 0.2971]], "relaxed_in": "r²SCAN", "starting_structure": "a calculated one from the Alexandria database"}, "values": {"plasma_frequency_eV": 3.93, "rms_fermi_velocity_1e5_m_per_s": 4.19, "resistivity_times_mean_free_path_1e-16_ohm_m2": 16.2, "lowest_plasma_frequency_eV": 3.3, "highest_plasma_frequency_eV": 4.21, "resistivity_times_mean_free_path_along_best_axis_1e-16_ohm_m2": 14.4, "resistivity_times_mean_free_path_along_worst_axis_1e-16_ohm_m2": 21.6, "spin_polarisation_of_current_percent": 1}, "ground_state": {"method": "r²SCAN", "program": "dft", "energy_above_hull_meV_per_atom": 7, "magnetic_order": "ferrimagnetic", "kind_of_order_is_decided_in_this_method": false}, "notes_on_the_results": {"notes": ["The plasma frequency is 4.21 eV in the ab plane and 3.30 along c, with a root mean square of 3.93.", "The resistivity times λ is 14.4 × 10⁻¹⁶ Ω m² in the ab plane and 21.6 along c, with a harmonic mean of 16.2.", "The mean plasma frequency is 2.77 eV for the spin of the positive moments and 2.79 eV for the spin of the negative moments, which add in squares. In these sums the two spins have 0.40 and 0.49 states per eV and atom, with root-mean-square velocities of 4.39 and 4.01 × 10⁵ m/s. With one relaxation time, the current's spin polarisation is 1%, in favour of the spin of the negative moments.", "The remaining notes are on the crystal's structure and ground state.", "The magnetic order is undecided, since a rougher run with opposed spins, which are slight within the atomic spheres, ended near or below parallel spins and wasn't followed up. DFT often gives a metal weak moments that the real one lacks, so this one's may not be real."]}, "run_times": {"this_property": ["r²SCAN single point with band energies, 7 runs (10 atoms, 507 k-points, spin-polarised): from 31 s (bands at 44 k-points) to 53 s (bands at 513 k-points) on 16 vCPUs (AMD EPYC), summing to 5.2 min.", "BoltzTraP2, band interpolation and Boltzmann transport, 4 runs (10 atoms): from 12 s (22 bands, 44 irreducible k-points) to 12 s (21 bands, 513 irreducible k-points) on 4 vCPUs, summing to 48 s.", "Together these used 87 vCPU-minutes."]}}